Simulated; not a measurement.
{"formula": "Bi2O3", "space_group": "Pccn", "property": "effective masses", "method": {"name": "r²SCAN without spin–orbit coupling or phonons, as the bare bands' conductivity masses, averaged over each edge's carriers at 300 K", "program": "The DFT code and BoltzTraP2 26.3.1", "known_error": "In our tests against HSE06 with spin–orbit coupling, r²SCAN's mean masses were 8% off for the electrons of 12 semiconductors and 13% off for the holes of nine, which were mostly too light."}, "notes": ["A carrier's mass is the harmonic mean over directions.", "The distance to the next band is the least at one k-point, among the states within 0.1 eV of the edge.", "Spin–orbit coupling on its heavy atoms can change the masses markedly."], "structure": {"cell": {"a": 5.118, "b": 12.688, "c": 5.601}, "sites": [["Bi", "8e", 0.0418, 0.1261, 0.1823], ["O", "4c", 0.25, 0.25, 0.4902], ["O", "8e", 0.1255, 0.0575, 0.8342]], "relaxed_in": "r²SCAN", "starting_structure": "a measured one from the Crystallography Open Database"}, "values": {"electron_mass_mₑ": 0.6, "electron_masses_by_direction_mₑ": {"along b": 0.42, "along a": 0.66, "along c": 0.89}, "electron_density_of_states_mass_mₑ": 0.62, "effective_density_of_conduction_states_at_300_K_per_cm3": 1.2e+19, "conduction_bottom_at": "Γ", "distance_to_the_next_conduction_band_eV": 0.15, "hole_mass_mₑ": 1.3, "hole_masses_by_direction_mₑ": {"along b": 0.64, "along a": 1.7, "along c": 4.3}, "hole_density_of_states_mass_mₑ": 1.5, "effective_density_of_valence_states_at_300_K_per_cm3": 4.5e+19, "valence_top_at": "Γ", "distance_to_the_next_valence_band_eV": 0.1}, "ground_state": {"method": "r²SCAN", "program": "dft", "energy_above_hull_meV_per_atom": 0, "magnetic_order": "none"}, "notes_on_the_results": {"notes": ["The remaining notes are on the crystal's structure and ground state.", "Without spin–orbit coupling, a wide gap in r²SCAN of an oxide of Bi is typically within about 10% of the measured edge of absorption."]}, "run_times": {"this_property": ["r²SCAN single point with band energies, 5 runs (20 atoms, 24 k-points): from 14 s (bands at 40 k-points) to 71 s (bands at 320 k-points) on 16 vCPUs, summing to 3.9 min.", "BoltzTraP2, band interpolation and Boltzmann transport (20 atoms, 6 bands, 404 irreducible k-points): 4 s on 4 vCPUs (AMD EPYC).", "Together these used 63 vCPU-minutes."]}}